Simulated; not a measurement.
{"formula": "C13H11FeN2O9", "space_group": "P-1", "property": "relaxed structure and formation energy", "method": {"name": "r²SCAN+rVV10", "program": "dft", "known_error": "On molecular and organic crystals with hydrogen in our tests, none with a Hubbard U, it put 14 formation energies 0.1 eV per atom below their measured enthalpies, and made volumes 5% too small, on average. Its competing phases and elements may have used any of our builds. Put on one zero, their energies agreed within 0.13 meV per atom in nine of ten, but about one magnetic run in fifty ended in another state."}, "notes": ["The hull is built from a list of measured and predicted phases of these elements, in the same method. Most of those were relaxed by a learned potential and then loosely by DFT, which in a few left the potential's cell as it was.", "In our tests the cohesive energies of 22 transition metals missed by 0.4 eV per atom on average, and a compound carries its elements' errors in proportion.", "The formation energy leaves out zero-point energy, which matters with so much hydrogen.", "The cohesive energy is relative to free atoms, and not to free molecules.", "An organic compound can lie far above the hull and still keep, since its bonds change only over high barriers.", "The groups are judged by their atoms' distances, and leave out bonds to metals.", "A label such as N1 counts that element's sites, in the structure's order.", "The formation energy is relative to N₂ molecules, H₂ molecules, ferromagnetic bcc Fe, graphite and O₂ molecules.", "Our list of phases has no other structure of this formula, so none was compared.", "Without a U, the gap in r²SCAN+rVV10 of a compound with moments on an open d shell can be several times too narrow.", "r²SCAN+rVV10 can choose the wrong magnetic order, or give one to a crystal that really has none."], "caution": "Some of these results are doubtful; see the notes after them.", "structure": {"cell": {"a": 6.525, "b": 7.655, "c": 15.095, "alpha": 101.66, "beta": 95.67, "gamma": 105.09}, "sites": [["N", "2i", -0.0129, 0.4408, 0.1441], ["N", "2i", 0.1895, 0.8355, 0.4639], ["H", "2i", 0.0407, 0.8996, 0.081], ["H", "2i", 0.0318, 0.0639, 0.771], ["H", "2i", 0.1086, 0.2422, 0.28], ["H", "2i", 0.1994, 0.1114, 0.4874], ["H", "2i", 0.2637, 0.2314, 0.8136], ["H", "2i", 0.2418, 0.1658, 0.2079], ["H", "2i", 0.2981, 0.3594, 0.987], ["H", "2i", 0.3562, 0.931, 1.0019], ["H", "2i", 0.4018, 0.1874, 0.6475], ["H", "2i", 0.3954, 0.6134, 0.601], ["H", "2i", 0.503, 0.9331, 0.7057], ["Fe", "2i", 0.0062, 0.6216, 0.2697], ["C", "2i", 0.0318, 0.8018, 0.017], ["C", "2i", 0.1567, 0.3413, 0.0201], ["C", "2i", 0.1577, 0.4624, 0.102], ["C", "2i", 0.1938, 0.6946, 0.8898], ["C", "2i", 0.1837, 0.4991, 0.4319], ["C", "2i", 0.2103, 0.8205, 0.9723], ["C", "2i", 0.2436, 0.6929, 0.4919], ["C", "2i", 0.2471, 0.0094, 0.5183], ["C", "2i", 0.3612, 0.6902, 0.8281], ["C", "2i", 0.3567, 0.7289, 0.5796], ["C", "2i", 0.3589, 0.047, 0.6054], ["C", "2i", 0.3392, 0.6279, 0.1538], ["C", "2i", 0.4147, 0.9053, 0.6374], ["O", "2i", 0.0708, 0.815, 0.3842], ["O", "2i", 0.1154, 0.1982, 0.7787], ["O", "2i", 0.1041, 0.1362, 0.2308], ["O", "2i", 0.1128, 0.4719, 0.3459], ["O", "2i", 0.2092, 0.3751, 0.4683], ["O", "2i", 0.2997, 0.5581, 0.755], ["O", "2i", 0.2997, 0.7151, 0.2287], ["O", "2i", 0.4614, 0.1915, 0.1501], ["O", "2i", 0.4915, 0.3305, 0.878]], "relaxed_in": "r²SCAN+rVV10", "before_relaxation": {"source": "a measured one from the Crystallography Open Database", "space_group": "P-1", "cell": {"a": 6.602, "b": 7.726, "c": 15.52, "alpha": 102.58, "beta": 95.8, "gamma": 105.74}, "sites": [["N", "2i", 0.0018, 0.4381, 0.1478], ["N", "2i", 0.1902, 0.8291, 0.4608], ["H", "2i", 0.0454, 0.8734, 0.0696], ["H", "2i", 0.053, 0.098, 0.776], ["H", "2i", 0.134, 0.229, 0.272], ["H", "2i", 0.2137, 0.0996, 0.4932], ["H", "2i", 0.222, 0.241, 0.8], ["H", "2i", 0.251, 0.161, 0.217], ["H", "2i", 0.2731, 0.3578, 0.9934], ["H", "2i", 0.3294, 0.9062, 0.9945], ["H", "2i", 0.3786, 0.1602, 0.6373], ["H", "2i", 0.3785, 0.6375, 0.5979], ["H", "2i", 0.4609, 0.9321, 0.6913], ["Fe", "2i", 0.0298, 0.6158, 0.271], ["C", "2i", 0.0325, 0.7933, 0.0138], ["C", "2i", 0.1565, 0.3441, 0.0231], ["C", "2i", 0.1677, 0.4599, 0.1048], ["C", "2i", 0.1799, 0.6952, 0.8869], ["C", "2i", 0.1896, 0.4991, 0.4284], ["C", "2i", 0.2012, 0.8134, 0.9693], ["C", "2i", 0.2406, 0.6901, 0.4891], ["C", "2i", 0.2447, 0.0048, 0.5149], ["C", "2i", 0.3408, 0.6911, 0.8244], ["C", "2i", 0.3431, 0.7308, 0.5765], ["C", "2i", 0.344, 0.0406, 0.6002], ["C", "2i", 0.3527, 0.6228, 0.1583], ["C", "2i", 0.3936, 0.9065, 0.6323], ["O", "2i", 0.0773, 0.8083, 0.3811], ["O", "2i", 0.0897, 0.2107, 0.7796], ["O", "2i", 0.1294, 0.1278, 0.2347], ["O", "2i", 0.1335, 0.4725, 0.3441], ["O", "2i", 0.212, 0.3769, 0.4639], ["O", "2i", 0.2711, 0.5595, 0.752], ["O", "2i", 0.3161, 0.7059, 0.2318], ["O", "2i", 0.4811, 0.1947, 0.1539], ["O", "2i", 0.4808, 0.338, 0.8721]]}}, "values": {"formation_energy_eV_per_atom": -0.532, "energy_above_hull_meV_per_atom": 226, "cohesive_energy_eV_per_atom": 5.15, "band_gap_eV": 1.93, "gap_is_direct": true, "least_direct_gap_eV": 1.93, "density_g_per_cm3": 1.86, "volume_Å3_per_atom": 9.77, "magnetic_order": "antiferromagnetic", "kind_of_order_is_decided_in_this_method": false, "net_moment_μB_per_formula_unit": 0.0, "covalent_groups_of_non_metals_per_formula_unit": {"C7H3NO4": 1, "C6H4NO3": 1, "H2O": 2}, "dimensions_of_bonding": 0, "is_polar": false, "nearest_neighbours_Å": {"H–O": 0.97, "H–C": 1.08, "C–O": 1.23, "N–O": 1.32, "N–C": 1.33, "Fe–O": 1.96}, "neighbours": {"N1": "2 C at 1.33 Å (122° apart) and 1 Fe at 2.08 Å", "N2": "1 O at 1.32 Å and 2 C at 1.35 and 1.36 Å", "H1, H4, H7, H8, H9, H10 and H11": "1 C at 1.08 Å", "H2, H5 and H6": "1 O at 0.98 to 1.01 Å, facing 1 O at 1.55 to 1.74 Å (O–H···O 167 to 174°)", "H3": "1 O at 0.97 Å, facing 1 O at 1.83 Å (O–H···O 164°)", "Fe": "5 O (1 at 1.96, 2 at 1.98 and 2 at 2.06 Å) and 1 N at 2.08 Å [FeO₅N octahedron, angles 75 to 114°]", "C1, C2, C6, C10, C11 and C13": "1 H at 1.08 Å and 2 C at 1.38 to 1.39 Å (C–C–C 117 to 121°)", "C3, C4 and C7": "1 N at 1.33 to 1.36 Å and 2 C at 1.39 to 1.51 Å", "C5, C9 and C12": "2 O at 1.23 to 1.29 Å (124 to 126° apart) and 1 C at 1.50 to 1.51 Å", "C8": "1 H at 1.08 Å, 1 N at 1.35 Å and 1 C at 1.38 Å (N–C–C 121°)", "O1": "1 N at 1.32 Å and 1 Fe at 1.96 Å (N–O–Fe 132°)", "O2": "2 H at 1.00 and 1.01 Å (113° apart) and 1 Fe at 1.98 Å", "O3": "2 H at 0.97 and 0.98 Å (107° apart)", "O4, O6 and O7": "1 C at 1.28 to 1.29 Å and 1 Fe at 1.98 to 2.06 Å (C–O–Fe 120 to 134°)", "O5, O8 and O9": "1 C at 1.23 to 1.24 Å"}, "lowest_mixture_of_other_formulas": [{"formula": "NH4HCO3", "space_group": "Pccn", "share_of_atoms": 0.556, "formation_energy_eV_per_atom": -0.965, "structure_is_from": "the Materials Project"}, {"formula": "C", "share_of_atoms": 0.292}, {"formula": "Fe2O3", "space_group": "R-3c", "share_of_atoms": 0.069, "formation_energy_eV_per_atom": -1.735, "structure_is_from": "the Materials Project"}, {"formula": "CO2", "space_group": "Pa-3", "share_of_atoms": 0.042, "formation_energy_eV_per_atom": -1.384, "structure_is_from": "the Materials Project"}, {"formula": "H2O", "space_group": "R-3", "share_of_atoms": 0.042, "formation_energy_eV_per_atom": -1.067, "structure_is_from": "the Materials Project"}], "energy_above_that_mixture_meV_per_atom": 226}, "measured": ["Measured at an unlisted temperature: a = 6.602 Å, b = 7.726 Å, c = 15.520 Å, α = 102.58°, β = 95.80° and γ = 105.74° (Han and Wang, Acta Crystallographica E, 2008; COD 2219554). The relaxed volume is 4.0% smaller. In the measured cell, the relaxed fractional coordinates put every atom but H within 0.22 Å of its measured place, and every H within 0.37 Å. A measured place of H is often rough, above all where it was found with X-rays, which hardly see H and put it too near the atom that it is bonded to."], "notes_on_the_results": {"notes": ["DFT reaches this structure both by itself and after a learned potential has taken the relaxation's first steps. No distortion of lower symmetry was looked for, except any that an order of spins or orbitals brings, so the crystal may be unstable against one.", "The lowest orders that were compared lie within 1 meV per magnetic atom of each other, so in this method the crystal would order only below about 10 K, if at all, unless other pairs of spins couple more strongly.", "The strongest bonds, judged by their lengths, form separate FeC₁₃O₈N₂H₉ and H₂O groups, and the shortest contact between those is H–O at 1.55 Å. Between atoms other than H it is O–O at 2.55 Å.", "The magnetic order is undecided, since the lowest states are too close to rank with confidence.", "The gap depends on the order: in r²SCAN+rVV10 and on the same k-points, another state, with a net moment of 5.0 μB per formula unit, has a gap that is 0.06 eV narrower.", "The band gap is direct, at the zone-boundary point k = (0, 0, 0.5). The conduction bands are as low at Γ, to within 0.01 eV. Here k is in the reciprocal axes of the conventional cell."]}, "run_times": {"relaxation_and_ground_state": ["The learned potential PET-OMat, first guess at the structure, which DFT may not use (72 atoms): 35 s on 4 vCPUs (AMD EPYC).", "r²SCAN+rVV10 single point, 25 runs: from 8 s (72 atoms, 16 k-points, spin-polarised, light settings) to 33 s (144 atoms, 8 k-points, spin-polarised, light settings) on 16 vCPUs, summing to 8.1 min.", "r²SCAN+rVV10 relaxation, 5 runs (72 atoms, spin-polarised): from 12 s (18 k-points, 2 steps) to 3.9 min (72 k-points, 2 steps) on 16 vCPUs, summing to 7.2 min.", "r²SCAN+rVV10 single point with band energies, 2 runs (72 atoms, 72 k-points, spin-polarised): 1.7 min (bands at 70 k-points) and 3.0 min (bands at 30 k-points) on 16 vCPUs.", "Together these used 5.4 vCPU-hours."]}}